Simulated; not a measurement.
{"formula": "Ba3CuAg", "space_group": "C2/m", "property": "magnetic moments under pressure", "method": {"name": "r²SCAN+rVV10, from cells of slightly less and more volume with the shape and atoms relaxed, at 0 K", "program": "dft", "known_error": "In our tests of r²SCAN on three strongly magnetic metals, the net moment's fall with pressure was within 12% of the measured one in two of them, but three times too small in YFe₂, and in 29 crystals whose d ln m/d ln V was 1 or more, another meta-GGA found no magnetic order in half, and typically differed by a factor of two in the rest."}, "notes": ["Its molecules, chains or layers are only weakly bound to one another, so the modulus, and any slope per GPa, is rough.", "The remaining notes are on the crystal's structure and ground state.", "r²SCAN+rVV10 can give a metal moments that are too large, or that the real one lacks, and can choose the wrong order."], "caution": "The crystal's structure or ground state is in some doubt; see the notes after the results.", "structure": {"cell": {"a": 19.041, "b": 4.4, "c": 9.966, "beta": 101.28}, "sites": [["Ba", "4i", 0.0602, 0, 0.3411], ["Ba", "4i", 0.2224, 0, 0.7015], ["Ba", "4i", 0.3974, 0, 0.0435], ["Cu", "4i", 0.2322, 0, 0.0332], ["Ag", "4i", 0.4287, 0, 0.3978]], "relaxed_in": "r²SCAN+rVV10", "starting_structure": "a calculated one from the Alexandria database"}, "values": {"log_moment_slope_with_log_volume": 0.53, "hydrostatic_bulk_modulus_GPa": 13.3}, "ground_state": {"method": "r²SCAN+rVV10", "program": "dft", "energy_above_hull_meV_per_atom": 30, "magnetic_order": "ferromagnetic", "kind_of_order_is_decided_in_this_method": false}, "notes_on_the_results": {"notes": ["With 2% less and more volume (steps of 0.02 in ln V), and the shape and atoms relaxed, in the same magnetic order, the pressure changes by +0.27 and −0.26 GPa, which is a bulk modulus of 13.3 GPa. Each 1% of volume changes a by 0.40%, b by 0.24% and c by 0.43%, and the angles too.", "The integral of the spin density's size, which is 0.22 μB per atom, changes by −1.20% when squeezed and by +0.93% when stretched, so d ln m/d ln V is 0.53. The net moment changes by −0.027 and +0.023 μB per formula unit.", "The remaining notes are on the crystal's structure and ground state.", "The magnetic order is undecided, since no order with opposed spins was tried."]}, "run_times": {"this_property": ["r²SCAN+rVV10 relaxation in a fixed cell, 7 runs (10 atoms, 240 k-points, spin-polarised): from 57 s (1 step) to 2.8 min (3 steps) on 16 vCPUs, summing to 13 min."]}}